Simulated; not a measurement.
{"formula": "C8H9I3O2Te", "space_group": "P-1", "property": "relaxed structure and formation energy", "method": {"name": "r²SCAN+rVV10", "program": "dft", "known_error": "On molecular and organic crystals with hydrogen in our tests, none with a Hubbard U, it put 14 formation energies 0.1 eV per atom below their measured enthalpies, and made volumes 5% too small, on average. Its competing phases and elements may have used any of our builds. Put on one zero, their energies agreed within 0.13 meV per atom in nine of ten, but about one magnetic run in fifty ended in another state."}, "notes": ["The values with spin–orbit coupling rest on a further run, with no atom moved. All the others leave it out.", "The hull is built from a list of measured and predicted phases of these elements, in the same method. Most of those were relaxed by a learned potential and then loosely by DFT, which in a few left the potential's cell as it was.", "The formation energy leaves out zero-point energy, which matters with so much hydrogen.", "The cohesive energy is relative to free atoms, and not to free molecules.", "An organic compound can lie far above the hull and still keep, since its bonds change only over high barriers.", "The groups are judged by their atoms' distances, and leave out bonds to metals.", "A label such as C1 counts that element's sites, in the structure's order.", "Our list of phases has no other structure of this formula, so none was compared."], "caution": "Some of these results are doubtful; see the notes after them.", "values": {"formation_energy_eV_per_atom": -0.159, "energy_above_hull_meV_per_atom": 213, "cohesive_energy_eV_per_atom": 4.3, "band_gap_eV": 1.72, "gap_is_direct": false, "least_direct_gap_eV": 1.89, "density_g_per_cm3": 3.08, "volume_Å3_per_atom": 15.11, "magnetic_order": "none", "formation_energy_with_spin_orbit_eV_per_atom": -0.157, "band_gap_with_spin_orbit_eV": 1.63, "least_direct_gap_with_spin_orbit_eV": 1.8, "covalent_groups_of_non_metals_per_formula_unit": {"C8H9I2O2Te": 1}, "dimensions_of_bonding": 0, "is_polar": false, "nearest_neighbours_Å": {"C–H": 1.08, "C–O": 1.34, "C–C": 1.39, "C–Te": 2.1, "Te–I": 2.82, "I–I": 3.1}, "neighbours": {"C1 and C4": "1 O at 1.34 to 1.35 Å and 2 C at 1.39 to 1.40 Å", "C2 and C6": "3 H at 1.09 Å and 1 O at 1.43 Å", "C3, C5 and C8": "1 H at 1.08 to 1.09 Å and 2 C at 1.39 to 1.40 Å (C–C–C 119 to 122°)", "C7": "2 C at 1.40 Å (121° apart) and 1 Te at 2.10 Å", "H1, H2, H3, H4, H5, H6, H7, H8 and H9": "1 C at 1.08 to 1.09 Å", "O1 and O2": "2 C at 1.34 to 1.43 Å (117 to 118° apart)", "Te": "1 C at 2.10 Å and 3 I (2 at 2.82 and 1 at 3.23 Å)", "I1": "1 I at 3.10 Å and 1 Te at 3.23 Å (I–I–Te 104°)", "I2": "1 Te at 2.82 Å and 1 I at 3.10 Å (Te–I–I 169°)", "I3": "1 Te at 2.82 Å"}, "lowest_mixture_of_other_formulas": [{"formula": "(H3O)I·2H2O", "space_group": "Cc", "share_of_atoms": 0.319, "formation_energy_eV_per_atom": -0.923, "structure_is_by_analogy": true}, {"formula": "C", "share_of_atoms": 0.301}, {"formula": "CH4", "space_group": "I-43m", "share_of_atoms": 0.235, "formation_energy_eV_per_atom": -0.258, "structure_is_from": "the Materials Project"}, {"formula": "TeI4", "space_group": "Pnma", "share_of_atoms": 0.097, "formation_energy_eV_per_atom": -0.13, "structure_is_from": "the Materials Project"}, {"formula": "TeI", "space_group": "C2/m", "share_of_atoms": 0.048, "formation_energy_eV_per_atom": -0.09, "structure_is_from": "the Materials Project"}], "energy_above_that_mixture_meV_per_atom": 213}, "measured": ["Measured at an unlisted temperature: a = 9.110 Å, b = 9.529 Å, c = 9.681 Å, α = 73.55°, β = 80.00° and γ = 62.36° (Inorganic Chemistry, 2009; COD 4302205). The relaxed volume is 2.5% smaller. In the measured cell, the relaxed fractional coordinates put the farthest atom 0.65 Å from its measured place.", "Measured: volume 15.50 Å³/atom (293 K, diffraction)."], "structure": {"cell": {"a": 8.926, "b": 9.082, "c": 10.117, "alpha": 75.44, "beta": 78.84, "gamma": 61.56}, "sites": [["C", "2i", 0.0597, 0.1004, 0.1204], ["C", "2i", 0.0321, 0.31, 0.9185], ["C", "2i", 0.0772, 0.0636, 0.654], ["C", "2i", 0.097, 0.8928, 0.3335], ["C", "2i", 0.1133, 0.859, 0.8682], ["C", "2i", 0.1442, 0.6912, 0.5416], ["C", "2i", 0.1639, 0.9774, 0.2214], ["C", "2i", 0.1785, 0.9409, 0.7549], ["H", "2i", -0.0267, 0.2664, 0.8615], ["H", "2i", -0.067, 0.4119, 0.9699], ["H", "2i", 0.0439, 0.7844, 0.6], ["H", "2i", 0.0946, 0.6148, 0.5138], ["H", "2i", 0.1326, 0.1248, 0.5673], ["H", "2i", 0.1167, 0.3556, 0.8488], ["H", "2i", 0.1959, 0.7666, 0.946], ["H", "2i", 0.2531, 0.6091, 0.6019], ["H", "2i", 0.3138, 0.9072, 0.7449], ["O", "2i", 0.138, 0.172, 1.016], ["O", "2i", 0.2083, 0.7735, 0.422], ["Te", "2i", 0.4209, 0.9295, 0.1931], ["I", "2i", 0.2828, 0.2957, 0.2771], ["I", "2i", 0.4412, 0.2074, 0.5501], ["I", "2i", 0.5242, 0.6111, 0.1235]], "relaxed_in": "r²SCAN+rVV10", "before_relaxation": {"source": "a measured one from the Crystallography Open Database", "space_group": "P-1", "cell": {"a": 9.11, "b": 9.529, "c": 9.681, "alpha": 73.55, "beta": 80, "gamma": 62.36}, "sites": [["C", "2i", 0.0713, 0.1035, 0.1032], ["C", "2i", 0.0716, 0.3066, 0.8906], ["C", "2i", 0.0841, 0.0424, 0.6644], ["C", "2i", 0.088, 0.901, 0.3288], ["C", "2i", 0.1004, 0.84, 0.8877], ["C", "2i", 0.122, 0.6874, 0.5385], ["C", "2i", 0.1622, 0.9749, 0.2123], ["C", "2i", 0.1731, 0.9135, 0.7718], ["H", "2i", 0.0002, 0.2887, 0.8425], ["H", "2i", 0.0061, 0.3948, 0.9371], ["H", "2i", 0.04, 0.7592, 0.5951], ["H", "2i", 0.0714, 0.6404, 0.4979], ["H", "2i", 0.1369, 0.0905, 0.5894], ["H", "2i", 0.1494, 0.3332, 0.8213], ["H", "2i", 0.1653, 0.7539, 0.9585], ["H", "2i", 0.2089, 0.6023, 0.5988], ["H", "2i", 0.288, 0.8738, 0.7663], ["O", "2i", 0.1586, 0.1634, 0.9951], ["O", "2i", 0.1893, 0.7763, 0.426], ["Te", "2i", 0.4197, 0.8954, 0.1896], ["I", "2i", 0.3172, 0.263, 0.2414], ["I", "2i", 0.4565, 0.2043, 0.5333], ["I", "2i", 0.4811, 0.59, 0.1689]]}}, "notes_on_the_results": {"notes": ["DFT reaches this structure both by itself and after a learned potential has taken the relaxation's first steps. No distortion of lower symmetry was looked for, except any that an order of spins or orbitals brings, so the crystal may be unstable against one.", "The crystal's relaxation moved far from the starting structure.", "The strongest bonds, judged by their lengths, form separate C₈H₉O₂TeI₃ groups, and the shortest contact between those is H–H at 2.64 Å. Between atoms other than H it is Te–I at 3.23 Å.", "The formation energy is relative to graphite, H₂ molecules, O₂ molecules, trigonal Te and solid I₂.", "No moments survive from a start with parallel spins.", "The band gap is indirect, from Γ to the zone-boundary point k = (0.5, 0, 0.5). The least direct gap lies at Γ. Here k is in the reciprocal axes of the conventional cell.", "In our tests on crystals of molecules, so narrow a gap in r²SCAN+rVV10 was typically 25 to 40% narrower than HSE06's, which may itself be too narrow."]}, "run_times": {"relaxation_and_ground_state": ["The learned potential PET-MAD, first guess at the structure, which DFT may not use (46 atoms): 44 s on 4 vCPUs (AMD EPYC).", "r²SCAN+rVV10 single point, 3 runs (46 atoms): from 10 s (12 k-points) to 50 s (18 k-points, spin-polarised) on 16 vCPUs (Intel Xeon), summing to 82 s.", "r²SCAN+rVV10 relaxation, 4 runs (46 atoms): from 10 s (18 k-points, 2 steps) to 93 s (8 k-points, 17 steps) on 16 vCPUs, summing to 3.5 min.", "r²SCAN+rVV10 single point with band energies, 3 runs (46 atoms, 18 k-points): from 10 s (bands at 30 k-points) to 18 s (bands at 60 k-points) on 16 vCPUs (AMD EPYC), summing to 43 s.", "r²SCAN+rVV10+SOC single point with band energies (46 atoms, 12 k-points, bands at 14 k-points): 20 s on 16 vCPUs (AMD EPYC).", "Together these used 97 vCPU-minutes."]}}